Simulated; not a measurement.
{"formula": "LaMg2H7", "space_group": "P4_12_12", "property": "dielectric response", "method": {"name": "r²SCAN perturbation theory, at 0 K", "program": "dft", "known_error": "In our tests against measurements, in r²SCAN, electronic permittivities of main-group and closed-shell compounds were typically 4% too high (65 crystals), and static ones under 20 were 4% off (85, mostly measured at room temperature)."}, "notes": ["The indices and the reflectance, at normal incidence, hold well below the gap and above the vibrations, and the polarisability is by Clausius and Mossotti's relation. A single permittivity is a mean over directions, and the single index and the reflectance follow from the mean electronic permittivity. The principal indices are listed lowest first, and the birefringence is their spread.", "Tensors have x along a and y in the plane of a and b, and a Born tensor is that of the atom at its site's listed position, with a row for each direction of the field. An element's sites are numbered in the structure's order.", "The listed frequencies are harmonic, at Γ and transverse, with each degenerate set given once. Stability away from Γ wasn't calculated.", "The static permittivity is for a cell that keeps its shape, so it leaves out any part from a piezoelectric strain.", "The remaining notes are on the crystal's structure and ground state.", "The gap in r²SCAN is typically 20 to 30% too narrow, by our tests."], "structure": {"cell": {"a": 6.334, "c": 9.542}, "sites": [["La", "4a", 0.2285, 0.2285, 0], ["Mg", "8b", 0.023, 0.7375, 0.8993], ["H", "4a", 0.7404, 0.7404, 0], ["H", "8b", 0.0337, 0.9684, 0.3793], ["H", "8b", 0.0635, 0.434, 0.8229], ["H", "8b", 0.1655, 0.699, 0.5059]], "relaxed_in": "r²SCAN", "starting_structure": "a calculated one from the Materials Project"}, "values": {"static_permittivity": 16.9, "electronic_permittivity": 5.47, "ionic_permittivity": 11.5, "refractive_index": 2.34, "principal_refractive_indices": [2.329, 2.329, 2.361], "birefringence": 0.033, "reflectance_below_the_gap": 0.161, "electronic_polarisability_Å3_per_formula_unit": 13.7, "static_permittivity_tensor": [[15.5, 0, 0], [0, 15.5, 0], [0, 0, 19.8]], "electronic_permittivity_tensor": [[5.42, 0, 0], [0, 5.42, 0], [0, 0, 5.58]], "born_charges_e": [{"site": "La", "mean": 3.4, "tensor": [[3.38, -0.03, -0.05], [-0.03, 3.38, 0.05], [-0.02, 0.02, 3.43]]}, {"site": "Mg", "mean": 2.07, "tensor": [[1.98, 0.01, 0.11], [0.1, 2.15, 0.18], [0.07, 0.1, 2.08]]}, {"site": "H1", "mean": -1.04, "tensor": [[-0.99, 0.03, -0.01], [0.03, -0.99, 0.01], [0, 0, -1.14]]}, {"site": "H2", "mean": -1.11, "tensor": [[-1.18, 0, 0.32], [-0.01, -1.16, 0.01], [0.27, -0.03, -0.98]]}, {"site": "H3", "mean": -1.04, "tensor": [[-1.11, -0.01, -0.22], [-0.06, -0.97, 0.09], [-0.17, 0.13, -1.03]]}, {"site": "H4", "mean": -1.1, "tensor": [[-1.2, 0.04, 0.05], [0.08, -0.89, 0.02], [0.07, 0.09, -1.21]]}], "infrared_active_frequencies_cm-1": [110, 118, 135, 136, 166, 174, 221, 243, 248, 266, 267, 298, 450, 538, 599, 638, 668, 674, 694, 743, 776, 813, 823, 838, 876, 888, 914, 955, 974, 984, 1016, 1036, 1058, 1090, 1096, 1128, 1167, 1181, 1240, 1244, 1254, 1264, 1296, 1320], "permittivity_that_each_adds": [0.25, 0.05, 0.28, 0.03, 0.02, 0.0, 0.1, 0.07, 0.04, 0.0, 0.01, 0.01, 2.4, 1.97, 1.28, 0.65, 0.14, 0.02, 1.63, 0.13, 0.46, 0.35, 0.51, 0.16, 0.1, 0.38, 0.04, 0.02, 0.01, 0.17, 0.05, 0.0, 0.01, 0.0, 0.02, 0.0, 0.0, 0.01, 0.0, 0.02, 0.0, 0.02, 0.01, 0.0], "other_optical_frequencies_cm-1": [90, 90, 114, 132, 140, 174, 177, 183, 231, 241, 260, 284, 345, 410, 536, 592, 615, 696, 720, 749, 764, 802, 811, 846, 935, 945, 966, 988, 993, 1007, 1024, 1045, 1053, 1092, 1106, 1116, 1175, 1177, 1200, 1213, 1222, 1262, 1305, 1308], "highest_polar_longitudinal_frequency_cm-1": 1324}, "ground_state": {"method": "r²SCAN", "program": "dft", "energy_above_hull_meV_per_atom": 0, "magnetic_order": "none"}, "notes_on_the_results": {"notes": ["Of the 11.5 that the ions add to the mean permittivity, 2.40 comes from the vibration at 450 cm⁻¹ (kinetic energy 97% H), 1.97 from that at 538 cm⁻¹ (98% H) and 1.63 from that at 694 cm⁻¹ (98% H). The lowest vibration that adds 0.1 or more is at 110 cm⁻¹ (82% La and 17% Mg), and adds 0.25. The polar vibrations' mean frequency, weighted by what each adds and taken over inverse squares, is 384 cm⁻¹.", "The lowest optical vibration's kinetic energy is 91% La, and the highest one's 100% H."]}, "run_times": {"this_property": ["r²SCAN DFPT Γ-point phonons, permittivity and Born charges with their ground state (40 atoms, 36 k-points, further k-points of its own for the field's response): 85 s on 16 vCPUs (AMD EPYC)."]}}